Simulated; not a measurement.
{"formula": "YCl3", "space_group": "C2/m", "property": "a structure, formation energy and energy above competing phases from up to four learned potentials", "method": {"name": "a look by learned potentials, starting from the crystal as relaxed in r²SCAN+rVV10", "program": "UPET 0.3.1; MACE 0.3.16; ASE 3.30", "run_in": "the learned potential PET-MAD", "as_run": ["Learned potentials relaxed the crystal again, with its symmetry kept, so the structure and all values here come from their relaxations and not from DFT's. They give no moments and no gap. This is PET-MAD's structure."], "in_general": "Up to four learned potentials, and not DFT, relax the crystal, its elements and its likeliest competing phases: PET-MAD 1.6 and PET-OMATPES, which learned r²SCAN, and PET-OMat and MACE-MPA-0, which learned PBE. The first that suits it gives the values. None has dispersion or tells magnetic orders apart. For nine in ten dense, nonmagnetic crystals, volume was within 1% of r²SCAN's, and energy above competing phases within 25 meV per atom. ASE relaxes each structure, and our own scripts compare their energies. A gas is taken as a solid, with a fixed correction to r²SCAN's gas in the potentials that learned that functional.", "caveats": ["This crystal's bonds form no network in three dimensions. If its parts are held together only weakly, the volume can be far off, since the energy then changes little with the gaps between them and no potential has dispersion."]}, "notes": ["potential | learned from | space group | volume (Å³ per atom) | formation energy (eV per atom) | height above the lowest mixture (meV per atom) | height above the formula's lowest other listed structure (meV per atom)", "Fixed settings of the potentials' relaxations of a crystal and its competing phases, unless a run says otherwise: BFGS moves the atoms and the cell together, in steps of up to 0.15 Å, until the forces are under 0.003 eV/Å or ten energies in a row lie within 0.04 meV per atom. It stops after 300 steps, or fewer in a cell of over 20 atoms, and has then settled only if its energy moved by under 2 meV per atom in the last fifth of those steps."], "caution": "Some of these results are doubtful; see the notes after them.", "values": {"volume_in_a_learned_potential_at_its_own_relaxed_structure_in_Å³_per_atom": 31.89, "formation_energy_in_a_learned_potential_at_its_own_relaxed_structures_in_eV_per_atom": -2.638, "energy_above_competing_phases_in_a_learned_potential_at_its_own_relaxed_structures_in_meV_per_atom": -868}, "structure": {"cell": {"a": 6.855, "b": 11.826, "c": 6.332, "beta": 110.98}, "sites": [["Y", "4g", 0, 0.1663, 0], ["Cl", "4i", 0.22, 0, 0.2527], ["Cl", "8j", 0.2408, 0.178, 0.755]], "relaxed_in": "r²SCAN+rVV10", "starting_structure": "a measured one from the Crystallography Open Database"}, "notes_on_the_results": {"notes": ["Learned potentials relaxed the crystal again, with its symmetry kept, so the structure and all values here come from their relaxations and not from DFT's. They give no moments and no gap. This is PET-MAD's structure.", "Relaxed YCl₃: space group C2/m, 8 atoms in the primitive cell, 31.89 Å³ per atom, 2.54 g/cm³", "{\"group\": \"C2/m\", \"cell\": {\"a\": 6.926, \"b\": 11.939, \"c\": 6.576, \"beta\": 110.26}, \"sites\": [[\"Y\", \"4g\", 0, 0.1667, 0], [\"Cl\", \"4i\", 0.2115, 0, 0.2414], [\"Cl\", \"8j\", 0.2394, 0.1818, 0.7621]]}", "Neighbours: Y has 6 Cl at 2.65 Å [YCl₆ octahedron, angles 82 to 94°]. Cl1 has 2 Y at 2.65 Å (97° apart). Cl2 has 2 Y at 2.65 Å (98° apart). The shortest Y–Y distance is 3.98 Å.", "The strongest bonds, judged by their lengths, form layers, and the shortest contact between those is Cl–Cl at 3.86 Å.", "PET-MAD | r²SCAN | C2/m | 31.89 | −2.638 | −868 | −2", "PET-OMATPES | r²SCAN | C2/m | 32.70 | −2.623 | −832 | 0", "PET-OMat | PBE | C2/m | 35.78 | −2.302 | −803 | 0", "MACE-MPA-0 | PBE | C2/m | 36.90 | −2.288 | −806 | 3", "Each potential's energies are on its own scale. It relaxed the elements too, and the listed phases that were likeliest to compete: one compound of another formula and 3 other structures of this formula. In PET-MAD the energy above these competing phases is −868 meV per atom, which is the height above the mixture. The crystal lies within 5 meV per atom of the lowest other listed structure in that potential, which counts as a tie.", "In each potential, the lowest mixture is 75% YCl₂ (from Alexandria, space group R3m) and 25% elemental Cl (based on a solid in space group Cmce), by atoms. In each potential, the formula's lowest other listed structure is YCl₃ (structure by analogy, space group R-3).", "In PET-OMat and MACE-MPA-0, which learned PBE, the volume is at least 9% larger than in PET-MAD and PET-OMATPES, which learned r²SCAN, where about 2% is usual. This crystal's bonds form no network in three dimensions. If its parts are held together only weakly, the volume can be far off, since the energy then changes little with the gaps between them and no potential has dispersion.", "Relaxing the crystal took 24 steps in PET-MAD, 23 steps in PET-OMATPES (from PET-MAD's result), 21 steps in PET-OMat and 27 steps in MACE-MPA-0."]}, "run_times": {"this_calculation": ["The learned potentials MACE-MPA-0, PET-MAD, PET-OMat and PET-OMATPES, relaxation in each, 9 runs: from 20 s (2 atoms) to 50 s (8 atoms) on 4 vCPUs (AMD EPYC), summing to 5.7 min."]}}